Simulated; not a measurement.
{"formula": "Ca3IrIn3Sn2", "space_group": "P-62m", "property": "Bader charges", "method": {"name": "r²SCAN, with Bader's analysis of the density", "program": "our DFT code", "known_error": "In our tests on over 100 crystals, our DFT code's and VASP's mean charges of an element differed by 0.01 e in the median, and by about 0.3 e at most, in perchlorates, where our DFT code's match a calculation with all the electrons."}, "notes": ["A Bader charge is not an oxidation state: in a salt it's usually smaller, and in an alloy it also counts how the atoms share the space.", "Our own script averages the atoms' charges, and gives any maximum of the density on a bond between two like atoms of a non-metal or metalloid to those atoms.", "Electrons between the atoms, as in an electride, count as an atom's unless the density has a maximum there.", "The values leave out spin–orbit coupling."], "structure": {"cell": {"a": 7.605, "c": 4.499}, "sites": [["Ca", "3f", 0.3979, 0, 0], ["Ir", "1a", 0, 0, 0], ["In", "3g", 0.7676, 0, 0.5], ["Sn", "2d", "1/3", "2/3", 0.5]], "relaxed_in": "r²SCAN", "starting_structure": "a calculated one from the Alexandria database"}, "values": {"mean_charges_e": {"Ca": 1.36, "Ir": -1.63, "In": 0.05, "Sn": -1.31}, "mean_basin_volumes_Å3": {"Ca": 14.7, "Ir": 29.8, "In": 25.1, "Sn": 38.1}}, "ground_state": {"method": "r²SCAN", "program": "our DFT code", "energy_above_hull_meV_per_atom": 30, "magnetic_order": "none"}, "run_times": {"this_property": ["Our DFT code, r²SCAN single point with Bader charges (9 atoms, 539 k-points): 34 s on 4 vCPUs (AMD EPYC)."]}}